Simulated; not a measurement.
{"formula": "Sr3Rh2Bi4", "space_group": "C2/m", "property": "orbital make-up of the electronic states", "method": {"name": "r²SCAN+rVV10, with Löwdin's projections of the states", "program": "our DFT code", "known_error": "In our tests on 61 crystals, our DFT code and VASP agreed within 0.05 eV on a centre and 1 point on a share nine times in ten, but another choice of orbitals often changes a share by 10 to 60% of itself, and typically moves a centre by 0.1 eV, or by 0.3 for an early metal's d and 0.7 for a metal's p."}, "notes": ["Our DFT code projects the states on free atoms' orbitals, made orthogonal by Löwdin's method, and our own script averages over energy, so counts and shares are approximate.", "A shell's centre is the mean energy of the middle 80% of its filled states, over all its element's atoms, and its marks are the means around their 10% and 90% points. Its count includes its share of the bonds, so a formally empty shell has one too.", "Energies are from the Fermi level, and states are counted down to −12 eV, or −17 for Bi 6s and Bi 6p. A shell may have gaps between its marks, so its centre is a mean and needn't be a level. Weight in a distant band can pull a mark far out, and the centre too.", "Densities of states are of both spins, and are converged to about 5%, except beside narrow peaks and in dips. Those at the Fermi level are averaged over about 0.1 eV, so beside a steep edge they take in its tail.", "The rest of the states lies in shells that aren't named, such as most elements' outer s, or in no orbital, as between the atoms. Most metals' empty p shells aren't projected on, so their neighbours' counts and shares take in part of that weight.", "The empty d shell of Sr is projected on for the shares, and not for the counts.", "The d shell of Sr is wide enough to take in part of the neighbours' states, so its weight at the Fermi level can be too high.", "These states are calculated without spin–orbit coupling, which would split Bi 6p."], "structure": {"cell": {"a": 11.974, "b": 4.792, "c": 9.334, "beta": 105.17}, "sites": [["Sr", "2a", 0, 0, 0], ["Sr", "4i", 0.3785, 0, 0.307], ["Rh", "4i", 0.2973, 0, 0.6028], ["Bi", "4i", 0.0978, 0, 0.3868], ["Bi", "4i", 0.2941, 0, 0.9013]], "relaxed_in": "r²SCAN+rVV10", "starting_structure": "a calculated one from the Alexandria database"}, "values": {"filled_shells": {"Rh 4d": {"electrons_per_atom": 8.6, "centre_eV": -2.21, "lower_mark_eV": -3.8, "upper_mark_eV": -0.8}, "Bi 6s": {"electrons_per_atom": 1.8, "centre_eV": -11.14, "lower_mark_eV": -11.9, "upper_mark_eV": -7.9}, "Bi 6p": {"electrons_per_atom": 3.9, "centre_eV": -2.75, "lower_mark_eV": -4.4, "upper_mark_eV": -0.7}}, "states_at_the_fermi_level_per_eV_per_atom": 0.42, "mean_states_per_eV_per_atom_in_ranges_from_the_fermi_level": {"−1.5 to 0 eV": 0.7, "−0.3 to 0 eV": 0.45, "0 to 0.3 eV": 0.49, "0 to 1.5 eV": 0.47}, "shares_at_the_fermi_level_percent": {"Rh 4d": 36, "Bi 6p": 35, "Sr 4d": 19, "Bi 6s": 3, "the rest": 7}, "states_at_the_fermi_level_per_eV_per_atom_of_its_element": {"Sr 4d": 0.24, "Rh 4d": 0.68, "Bi 6s": 0.028, "Bi 6p": 0.33}}, "ground_state": {"method": "r²SCAN+rVV10", "program": "our DFT code", "energy_above_hull_meV_per_atom": 42, "magnetic_order": "none"}, "notes_on_the_results": {"notes": ["Within 1.5 eV of the Fermi level the density of states, per eV and atom and averaged over about 0.1 eV, is highest (0.98) at the lower end of that range. Within 1.5 eV of the Fermi level it is lowest (0.36) at +1.45 eV."]}, "run_times": {"this_property": ["Our DFT code, r²SCAN+rVV10 single point with density of states, 2 runs (9 atoms, 256 k-points, 1,800-point k-mesh for the density of states): 53 to 54 s each on 16 vCPUs (AMD EPYC).", "Of these, the runs added for the analysis of the shells (methods run: r²SCAN+rVV10) used 14 vCPU-minutes.", "Of these, the runs added for the analysis of the Fermi level (methods run: r²SCAN+rVV10) used 14 vCPU-minutes.", "A calculation may also rest on runs that weren't added for it."]}}